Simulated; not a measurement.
{"fragment": "Rh(cyclo[CH2CH2CHCHCH2CHCHCH])Cp", "formula": "RhC13H16", "abbreviations": {"Cp": "cyclopentadienyl, C5H5"}, "face": "Rh(211)", "about": "Part of a network of reactions for the thermal atomic layer deposition of Rh on itself. The slab was cut from the crystal at rev-vdW-DF2's lattice (a = 3.811 Å), and is 8.4 Å thick, with its lowest 50% of atoms held. It has (111) terraces three atoms wide, between (100) steps. In rev-vdW-DF2's tests of this slab with Cl, CO and an adatom, a finer k-mesh than the energies' moved an energy of adsorption by up to 0.02 eV (1.3%), a wider cell (where the site was the same) by 0.006 eV (0.4%), and more held layers by 0.03 eV (1.7%), where the percentages are of those energies' mean size. The clean slab has no moment in rev-vdW-DF2, but r²SCAN+rVV10 has a magnetic state that is 2 meV an atom lower, which isn't used.", "method": "Plane-wave PAW DFT. rev-vdW-DF2 made the structures and vibrations, from starts that learned potentials proposed, and r²SCAN+rVV10, optB88-vdW and RPBE are single points on those structures. optB88-vdW is close kin to rev-vdW-DF2, so their agreement shows little, and RPBE has no dispersion, so it binds large fragments too weakly. A star marks what is adsorbed. Each fragment is alone in its cell on a clean face, where a film that grows is crowded and rough. Energies are electronic, with no zero-point energy unless they say so. The slab is Rh120, with its lowest 60 atoms held, in a cell of 1.78 nm² by 27.5 Å, with a dipole correction. Its k-mesh is 2×2 shifted for structures and 2×2 shifted for energies, which are extrapolated from a Gaussian smearing of 0.2 eV. Each energy had a search for lower electronic states. rev-vdW-DF2's also tested for a magnet, and the other methods have spin only where it found one. Free molecules and solids were relaxed in rev-vdW-DF2 too, in cells and meshes of their own, and each method has one cutoff for them and the slab. Atoms count as bonded within 1.22 times the sum of their covalent radii plus 0.1 Å, and hollows of different stacking aren't told apart. Wavenumbers are with the slab held still, so by the reduced mass the stretch of a bond to one of its atoms is too low, by up to about half where that atom is much the lighter.", "search": "The learned potential PET-MAD relaxed 112 starts, which were made by docking it at random sites. It then tried 96 changes to the lowest. Another learned potential relaxed 144 more starts. DFT relaxed 5 of the proposed structures. Its state came from none of those searches' starts, but from a second search or a saddle's descent.", "known_errors": ["Against 9 binding energies of H, O and small molecules on Ru, Rh and Ir, derived from measurements, the mean absolute error was 0.33 eV (29% of the mean size) in rev-vdW-DF2, 0.49 (43%) in r²SCAN+rVV10, 0.33 (29%) in optB88-vdW and 0.29 (25%) in RPBE. In rev-vdW-DF2, all of them were too strong. RPBE's error is mostly that of NH₃ and two alkanes, which it binds too weakly or not at all. In rev-vdW-DF2, 7 differences between them of over 0.2 eV (0.61 on average) were 25% off, and 100% had the right sign. So rev-vdW-DF2 missed our pass mark (0.2 eV and 25%, with differences under 50% off and 85% right in sign). Trends between faces are barely tested. No measured case had a halogen, a precursor or a large ligand, or was on Mo or a compound.", "In all 26 whole reactions that were checked against tabulated enthalpies (of metal halides, carbonyls and RuO₄), all four methods put the way from the gaseous precursor to the film too far uphill, by a mean 1.6 to 1.9 eV a molecule (47% to 57% of the mean size). Their spread doesn't show this error, and how it's shared among the steps is unknown.", "A random 75 early fragments were searched again, about three times as hard and from another seed. In rev-vdW-DF2 that found a state over 0.1 eV lower (3% of a mean formation energy) in 6 of them, by at most 0.8 eV. The larger ones among them had had about 50 to 65 starts on PET-MAD, where later ones have 112."], "first_starts_that_became_something_else_on_PET-MAD": {"Rh([CH]1[CH2][CH][CH]2[CH2][CH2][CH][CH]12)(Cp)*": 5, "Rh(cyclo[CH2CH2CHCHCH2CHCHCH])(cyclo[CCHCHCHCH])* + H*": 3, "Rh([CH]1[CH][CH2][CH][CH]([CH]2[CH][CH][CH][CH]2)[CH2][CH2][CH]1)*": 1, "Rh(cyclo[CCH2CHCHCH2CH2CHCH])(Cp)* + H*": 1, "others": 5}, "formation_energy_eV": {"reaction": "Rh(solid) + 13 CH4(g) → Rh(cyclo[CH2CH2CHCHCH2CHCHCH])(Cp)* + 18 H2(g)", "rev-vdW-DF2": 10.11, "r²SCAN+rVV10": 11.19, "optB88-vdW": 10.18, "RPBE": 15.03, "range": "4.92 eV, 42% of their mean size (1.08 eV without RPBE)", "signs": "agree"}, "in_rev-vdW-DF2": {"bonded": "Rh to 5 Rh; C to 2 Rh; C to 1 Rh (×7)", "bonds_to_the_slab_Å": {"Rh1–Rh(s)": [2.57, 2.65, 2.65, 2.68, 2.8], "C2–Rh(s)": [2.34, 2.5], "C4–Rh(s)": [2.12], "C9–Rh(s)": [2.11], "C19–Rh(s)": [2.1], "C21–Rh(s)": [2.25], "C25–Rh(s)": [2.19], "C27–Rh(s)": [2.19], "C29–Rh(s)": [2.2]}, "own_bonds_Å": {"C2–C4": 1.43, "C4–C6": 1.51, "C6–C9": 1.55, "Rh1–C11": 2.14, "C9–C11": 1.51, "C11–C13": 1.52, "C13–C16": 1.54, "C2–C19": 1.45, "C16–C19": 1.53, "Rh1–C23": 2.14, "C21–C23": 1.47, "C23–C25": 1.47, "C25–C27": 1.44, "C21–C29": 1.43, "C27–C29": 1.48}, "bader_charge_e": -0.27, "bader_charges_e": {"Rh1": 0.21, "C2": -0.11, "C4": -0.09, "C6": 0.04, "C9": -0.09, "C11": -0.09, "C13": 0.02, "C16": 0.05, "C19": -0.09, "C21": -0.09, "C23": -0.09, "C25": -0.09, "C27": -0.09, "C29": -0.09}, "work_function_eV": {"clean": 5.14, "with_it": 4.3}, "d_band_centre_of_the_bonded_atoms_when_clean_eV": -1.74, "largest_move_of_a_slab_atom_Å": 0.16, "wavenumbers_cm-1": "70 81 93 116 127 140 148 165 178 190 226 250 279 305 324 338 343 357 374 389 473 519 547 571 595 618 677 716 745 751 759 764 771 776 782 804 815 845 868 870 903 905 924 933 960 972 985 995 1008 1021 1034 1041 1099 1111 1161 1190 1210 1218 1227 1259 1269 1271 1287 1302 1306 1328 1330 1341 1359 1361 1384 1387 1421 1428 2732 2828 2851 2870 2911 2917 2931 2952 2971 2984 3010 3052 3077 3089 3101 3106", "poses_and_their_eV_above_it_on_the_structures_mesh": [["Rh to 5 Rh; C to 2 Rh; C to 1 Rh (×7)", 0.0], ["Rh to 5 Rh; C to 1 Rh (×9); C to 2 Rh; H to 1 Rh (×2)", 0.1], ["Rh to 5 Rh; C to 1 Rh (×9)", 0.36], ["Rh to 5 Rh; C to 1 Rh (×5); C to 2 Rh; H to 1 Rh", 0.66]], "structure_Å": "Rh1 0.00 0.00 0.83; C2 5.32 -1.70 1.98; H3 6.41 -1.83 2.00; C4 4.55 -2.90 2.10; H5 5.10 -3.75 2.53; C6 3.05 -3.00 2.31; H7 2.82 -2.80 3.38; H8 2.80 -4.06 2.15; C9 2.07 -2.18 1.43; H10 1.20 -2.85 1.26; C11 1.48 -0.93 2.05; H12 0.86 -1.30 2.89; C13 2.31 0.26 2.54; H14 1.72 0.77 3.33; H15 2.43 1.01 1.73; C16 3.72 0.01 3.10; H17 4.01 0.94 3.62; H18 3.67 -0.77 3.89; C19 4.85 -0.33 2.14; H20 5.70 0.37 2.23; C21 -1.77 -1.35 2.38; H22 -1.33 -2.26 2.80; C23 -1.21 -0.01 2.59; H24 -0.49 0.19 3.39; C25 -2.29 0.95 2.31; H26 -2.28 1.97 2.70; C27 -3.46 0.22 1.92; H28 -4.48 0.59 2.02; C29 -3.13 -1.22 1.96; H30 -3.89 -2.00 2.09; Rh(s) -0.27 1.46 -1.37; Rh(s) 0.28 -1.23 -1.41; Rh(s) 2.12 0.56 -0.70; Rh(s) -2.51 1.03 0.13; Rh(s) -1.95 -1.67 0.16; Rh(s) 4.54 -0.29 0.06; Rh(s) 5.08 -2.98 0.04; Rh(s) 2.67 -2.07 -0.59"}, "doubts": ["Some of these results are doubtful; see the notes after them."], "notes_on_the_results": {"doubts": ["It has a ring that lies on the slab, and holds its Rh by only one carbon, so it's well on the way to splitting.", "In DFT 1 of its 5 starts didn't stay whole, and the lowest of those became Rh(cyclo[CH2CH2CHCHCH2CHCHCH])* + (Cp)*, so this minimum may be a high and short-lived one, whose energy is no guide to how strongly the face binds it."]}, "run_times": ["a search for a fragment's poses with the learned potential PET-MAD (150 atoms): 1,489 s on 16 vCPUs (AMD EPYC).", "relaxations with a learned potential, and not DFT (150 atoms): 36 s on one shared H100.", "rev-vdW-DF2 relaxation of a slab, 6 runs (120 to 150 atoms): 124 to 2,651 s each on 16 vCPUs (AMD EPYC, Intel Xeon).", "rev-vdW-DF2 single point on a slab, with a search for lower electronic states, 4 runs (120 to 150 atoms): 92 to 1,510 s each on 16 vCPUs (AMD EPYC, Intel Xeon).", "r²SCAN+rVV10 single point on a slab, with a search for lower electronic states, 2 runs (120 to 150 atoms): 231 to 547 s each on 16 vCPUs (AMD EPYC, Intel Xeon).", "optB88-vdW single point on a slab, with a search for lower electronic states, 2 runs (120 to 150 atoms): 104 to 150 s each on 16 vCPUs (AMD EPYC).", "RPBE single point on a slab, with a search for lower electronic states, 2 runs (120 to 150 atoms): 76 to 80 s each on 16 vCPUs (AMD EPYC).", "rev-vdW-DF2 force constants of an adsorbate by finite differences in the DFT code, 5 runs (150 atoms): 2,016 to 3,281 s each on 16 vCPUs (AMD EPYC, Intel Xeon)."]}